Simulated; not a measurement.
{"formula": "Li2TlCrF8", "space_group": "Cmmm", "property": "band gap", "method": {"name": "HSE06, without phonons or spin–orbit coupling, but for the values that name the coupling", "program": "dft", "known_error": "In our tests on 44 magnetic insulators of 3d metals, HSE06 missed the measured gap, mostly an edge of absorption, by 0.7 eV on average, and was usually too wide."}, "notes": ["The least direct gap is taken within one spin.", "Excitations within a partly filled d shell can absorb light far below this gap.", "That is with the moments along c, and is only an estimate, since a magnet's band edges may be other states in the two methods.", "Coordinates of k are in the reciprocal axes of the conventional cell.", "The remaining notes are on the crystal's structure and ground state.", "r²SCAN+U can choose the wrong magnetic order, or give one to a crystal that really has none."], "caution": "The crystal's structure or ground state is in some doubt; see the notes after the results.", "structure": {"cell": {"a": 6.549, "b": 6.542, "c": 6.555}, "sites": [["Li", "4k", 0, 0, 0.2809], ["Tl", "2b", 0.5, 0, 0], ["Cr", "2c", 0.5, 0, 0.5], ["F", "4g", 0.1858, 0, 0], ["F", "4h", 0.2111, 0, 0.5], ["F", "8n", 0, 0.3018, 0.2814]], "relaxed_in": "r²SCAN+U (U = 1 eV on Cr)", "starting_structure": "a calculated one from the Alexandria database"}, "values": {"band_gap_eV": 3.45, "gap_type": "between opposite spins", "valence_top_at": "zone-boundary point k = (1, 0, 0)", "conduction_bottom_at": "Γ", "least_direct_gap_eV": 3.66, "least_direct_gap_at": "Γ", "band_gap_with_spin_orbit_eV": 3.47, "sizes_of_the_largest_moments_within_atomic_spheres_μB": {"Cr": 2.41}}, "ground_state": {"method": "r²SCAN+U", "program": "dft", "energy_above_hull_meV_per_atom": 31, "band_gap_eV": 1.93, "band_gap_with_spin_orbit_eV": 1.94, "magnetic_order": "ferromagnetic", "kind_of_order_is_decided_in_this_method": false}, "notes_on_the_results": {"notes": ["The valence top is in the majority spin, and the conduction bottom in the other.", "The gap with spin–orbit coupling is HSE06's, plus the 0.02 eV that the coupling adds to the gap in r²SCAN+U on this structure.", "The remaining notes are on the crystal's structure and ground state.", "The magnetic order is undecided, since the lowest states are too close to rank with confidence.", "The gap depends on the order: in r²SCAN+U and on the same k-points, another state, with opposed spins and no net moment, has a gap that is 0.13 eV wider."]}, "run_times": {"this_property": ["HSE06 single point (12 atoms, 64 k-points, spin-polarised): 10 s on 16 vCPUs (AMD EPYC)."]}}